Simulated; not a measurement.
{"formula": "Sn5BiSb4", "space_group": "I4/mmm", "property": "electric field gradients and quadrupole couplings", "method": {"name": "r²SCAN+rVV10", "program": "dft", "known_error": "In our tests on 74 crystals, 83 quadrupole couplings of various elements lay typically 10% from the measured ones, and within 25% four times in five, though small ones can be far off."}, "notes": ["Spin–orbit coupling is left out, which can move the gradients at and beside Sn, Bi and Sb. In our tests it moved some heavy elements' by next to nothing, and Bi's in Bi₂Se₃ by over half."], "caution": "Some of these results are doubtful; see the notes after them.", "values": {"sites": null}, "structure": {"cell": {"a": 4.35, "c": 30.586}, "sites": [["Sn", "2a", 0, 0, 0], ["Sn", "4e", 0, 0, 0.1996], ["Sn", "4e", 0, 0, 0.3977], ["Bi", "2b", 0, 0, 0.5], ["Sb", "4e", 0, 0, 0.1003], ["Sb", "4e", 0, 0, 0.2993]], "relaxed_in": "r²SCAN+rVV10", "starting_structure": "a calculated one from the Alexandria database"}, "ground_state": {"method": "r²SCAN+rVV10", "program": "dft", "energy_above_hull_meV_per_atom": 23, "magnetic_order": "none"}, "notes_on_the_results": {"notes": ["The gradients are for atoms at rest. Vzz is the tensor's principal value of largest size, in 10²¹ V/m², and η its asymmetry. C_Q is the size of eQVzz/h, for ²⁰⁹Bi, which has spin 9/2 and Q = −422 mb (arXiv:2503.19488). A site's number counts its element's sites in the structure's order. None is given as a value, since a gradient at Bi didn't settle.", "The gradient at Bi didn't settle, since its Vzz of about −2.64 changes by 0.96 on a coarser mesh of k-points.", "Vzz at other sites: Sn1 +2.81, Sn2 −0.95, Sn3 −2.07, Sb1 +0.12, Sb2 +0.98. Vzz at Sb1 is unsure, since it changes much with the k-points.", "At another element's site that isn't called unsure, a coarser mesh of k-points may change the gradient by up to a quarter, or by 0.04 × 10²¹ V/m² where it is small."]}, "run_times": {"this_property": ["r²SCAN+rVV10 single point with electric field gradients, 2 runs (10 atoms, 800 eV cutoff): 27 s (675 k-points) and 40 s (1,600 k-points) on 16 vCPUs (AMD EPYC)."]}}